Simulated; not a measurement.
{"formula": "HfNb2Si", "space_group": "Cmcm", "property": "electric field gradients and quadrupole couplings", "method": {"name": "r²SCAN", "program": "dft", "known_error": "In our tests on 74 crystals, 83 quadrupole couplings of various elements lay typically 10% from the measured ones, and within 25% four times in five, though small ones can be far off."}, "notes": ["The gradients are for atoms at rest. Vzz is the tensor's principal value of largest size. A coupling is the size of eQVzz/h, for the isotope's tabulated quadrupole moment Q (Stone, IAEA, INDC(NDS)-0833, 2021).", "Spin–orbit coupling is left out, which can move the gradients at and beside Hf. In our tests it moved some heavy elements' by next to nothing, and Bi's in Bi₂Se₃ by over half."], "caution": "Some of these results are doubtful; see the notes after them.", "values": {"sites": {"Hf": {"Vzz_1e21_V_per_m2": -7.84, "asymmetry": 0.73, "isotope": "177Hf", "quadrupole_coupling_size_MHz": 639, "highest_NQR_line_MHz": 129}, "Nb": {"Vzz_1e21_V_per_m2": 4.54, "asymmetry": 0.66, "Vzz_axis": "along a", "isotope": "93Nb", "quadrupole_coupling_size_MHz": 35.1, "highest_NQR_line_MHz": 5.64}, "Si": {"Vzz_1e21_V_per_m2": -1.01, "asymmetry": 0.5}}}, "structure": {"cell": {"a": 3.561, "b": 9.973, "c": 8.143}, "sites": [["Hf", "4c", 0, 0.0473, 0.25], ["Nb", "8f", 0, 0.3559, 0.0491], ["Si", "4c", 0, 0.7599, 0.25]], "relaxed_in": "r²SCAN", "starting_structure": "a calculated one from the Alexandria database"}, "ground_state": {"method": "r²SCAN", "program": "dft", "energy_above_hull_meV_per_atom": 76, "magnetic_order": "none"}, "notes_on_the_results": {"notes": ["By Löwdin's projections, Nb's d orbitals hold 4.33 electrons, and dxy + dx²−y² − (dxz + dyz)/2 − dz² is +0.04, with z along the axis of Vzz. These counts move charge from anions to cations, so they compare only between sites with like neighbours, and to about 0.03 electron. A positive imbalance makes Vzz more positive, but uneven p orbitals, which aren't counted, often outweigh it.", "At Hf and Si, a coarser mesh of k-points may change the gradient by up to a quarter, or by 0.04 × 10²¹ V/m² where it is small."]}, "run_times": {"this_property": ["r²SCAN single point with electric field gradients, 2 runs (8 atoms): 14 s (1,280 k-points) and 25 s (2,880 k-points) on 16 vCPUs (AMD EPYC).", "r²SCAN single point (8 atoms, 600 k-points): 31 s on 4 vCPUs (AMD EPYC).", "Together these used 12 vCPU-minutes."]}}